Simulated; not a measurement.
{"formula": "BaEu2ZnO5", "space_group": "Pnma", "property": "relaxed structure and ground state", "method": {"name": "LDA", "program": "dft", "in_general": "The crystal is relaxed with density functional theory in a plane-wave PAW code, using LDA, the local density approximation, with spin. DFT starts from a learned potential's guess (PET-MAD or PET-OMat) where that lies near the starting structure, and from the starting structure too where the guess goes far. A few collinear magnetic orders are tried wherever a moment survives, and the relaxation keeps the starting symmetry unless such an order lowers it. All this is at 0 K, for perfectly ordered crystals, without zero-point energy, spin–orbit coupling, a Hubbard U or long-range dispersion forces.", "caveats": ["The ground state's runs didn't search the filling of the open d or f shell, so a state of lower energy, perhaps with a gap, may have been missed.", "Its PAW files were made for PBE, and in tests two programs' LDA formation energies typically differed by 0.01 eV per atom, and by 0.02 in oxides."]}, "caution": "Some of these results are doubtful; see the notes after them.", "values": {"volume_Å3_per_atom": 13.66, "density_g_per_cm3": 7.92, "formation_energy_eV_per_atom": -2.871, "band_gap_eV": 0.0, "magnetic_order": "ferromagnetic", "net_spin_moment_μB_per_formula_unit": 12.0, "largest_atomic_spin_moment_μB": 5.97}, "structure": {"cell": {"a": 12.285, "b": 5.673, "c": 7.057}, "sites": [["Ba", "4c", 0.0993, 0.25, 0.0748], ["Eu", "4c", 0.2077, 0.25, 0.6183], ["Eu", "4c", 0.4257, 0.25, 0.8955], ["Zn", "4c", 0.3495, 0.25, 0.3065], ["O", "4c", 0.4018, 0.25, 0.567], ["O", "8d", 0.0635, 0.5064, 0.6725], ["O", "8d", 0.2249, 0.0047, 0.3539]], "relaxed_in": "LDA", "starting_structure": "a measured one from the Crystallography Open Database", "before_relaxation": {"space_group": "Pnma", "cell": {"a": 12.536, "b": 5.791, "c": 7.179}, "sites": [["Ba", "4c", 0.0991, 0.25, 0.0762], ["Eu", "4c", 0.2075, 0.25, 0.6182], ["Eu", "4c", 0.4253, 0.25, 0.8977], ["Zn", "4c", 0.3503, 0.25, 0.3092], ["O", "4c", 0.4022, 0.25, 0.5833], ["O", "8d", 0.0632, 0.5052, 0.6662], ["O", "8d", 0.2216, 0.0025, 0.353]]}}, "measured": ["Measured at an unlisted temperature: a = 12.536 Å, b = 5.791 Å and c = 7.179 Å (Kaduk et al., Journal of Research of the National Institute of Standards and Technology, 1999; COD 1521348). The relaxed volume is 5.6% smaller. In the measured cell, the relaxed fractional coordinates put every atom within 0.12 Å of its measured place."], "notes_on_the_results": {"notes": ["Relaxed BaEu₂ZnO₅: space group Pnma, 36 atoms in the primitive cell, 13.66 Å³ per atom, 7.92 g/cm³", "Neighbours: Ba has 11 O at 2.62 to 3.22 Å and 1 Zn at 3.18 Å. Eu1 and Eu2 have 7 O at 2.28 to 2.41 Å and 1 Zn at 2.81 to 3.05 Å. Zn has 5 O (1 at 1.95, 2 at 1.99 and 2 at 2.10 Å) and 2 Eu at 2.81 and 3.05 Å [ZnO₅ square pyramid]. O1 has 1 Zn at 1.95 Å, 2 Eu at 2.34 and 2.41 Å and 3 Ba (1 at 2.62 and 2 at 2.84 Å). O2 and O3 have 1 Zn at 1.99 to 2.10 Å, 3 Eu at 2.28 to 2.40 Å and 2 Ba at 2.86 to 3.22 Å. The shortest Eu–Eu distance is 3.32 Å, Ba–Eu 3.49 Å and Ba–Ba 3.89 Å.", "Formation energy: −2.871 eV per atom, from bcc Ba (space group Im-3m), bcc Eu (space group Im-3m, antiferromagnetic in LDA), hcp Zn (space group P6_3/mmc) and O₂ molecules.", "A moment of about 6 μB marks Eu as trivalent, or nearly so. The real trivalent ion has no moment in its ground state, since its orbital moment, which is left out here, cancels its spin. Functionals also tend to put its one empty majority-spin 4f level too low, which can make a gap far too narrow.", "Magnetism: ferromagnetic, with a net moment of 12.00 μB per formula unit (μ₀M = 1.137 T). The pairs that O bridges at over 140° are Eu–O–Eu at 4.64 Å (164°). The moments within atomic spheres, whose radii are about 0.4 of each atom's shortest bond and so grow with it, are Eu1 5.97, Eu2 5.95, O1 −0.05, O2 −0.08, O3 −0.10 μB.", "This is the lowest state found from 16 collinear starts. On the structure relaxed from parallel spins, rougher runs with fewer k-points give the states these energies in meV per Eu, by the share of pairs that are opposed: parallel, 0; none of Eu1–Eu2 at 3.32 Å, none at 3.47 Å, half at 3.63 Å, half of Eu1–Eu1 at 4.64 Å and none of Eu1–Eu2 at 5.76 Å, +40; none of Eu1–Eu2 at 3.32 Å, all at 3.47 Å, none at 3.63 Å, none of Eu1–Eu1 at 4.64 Å and none of Eu1–Eu2 at 5.76 Å, +43; all of Eu1–Eu2 at 3.32 Å, none at 3.47 Å, none at 3.63 Å, all of Eu1–Eu1 at 4.64 Å and all of Eu1–Eu2 at 5.76 Å, +61. With each relaxed and with the full k-points, the best other state lies 39 meV per Eu higher. The list leaves out further states, from +44 up.", "Band gap (LDA): none, as the valence and conduction bands overlap, by at least 0.05 eV. The density of states at the Fermi level, averaged over about 0.1 eV, is 1.54 per eV per atom. Its spin polarisation is 100%, in favour of the majority spin. It is a half-metal: the minority spin has a gap of 3.38 eV, with the Fermi level 0.75 eV above the gap's lower edge. But LDA puts europium's filled 4f states too high, which often closes a gap, and makes what is said of the two spins unreliable. The electrons here nearly fill whole bands, so the real crystal may well be a semiconductor."], "on_the_method": {"caveats": ["A moment of about 6 μB marks Eu as trivalent, or nearly so. The real trivalent ion has no moment in its ground state, since its orbital moment, which is left out here, cancels its spin. Functionals also tend to put its one empty majority-spin 4f level too low, which can make a gap far too narrow.", "The density of states at the Fermi level, averaged over about 0.1 eV, is 1.54 per eV per atom. Its spin polarisation is 100%, in favour of the majority spin. It is a half-metal: the minority spin has a gap of 3.38 eV, with the Fermi level 0.75 eV above the gap's lower edge. But LDA puts europium's filled 4f states too high, which often closes a gap, and makes what is said of the two spins unreliable."]}}, "run_times": {"this_calculation": ["The learned potential PET-OMat, first guess at the structure, which DFT may not use (36 atoms): 14 s on 4 vCPUs (AMD EPYC).", "LDA single point (36 atoms, 16 k-points, spin-polarised): 46 s on 4 vCPUs (AMD EPYC).", "LDA single point, 20 runs (spin-polarised): from 12 s (36 atoms, 40 k-points, light settings) to 67 s (72 atoms, 90 k-points) on 16 vCPUs, summing to 8.9 min.", "LDA relaxation, 2 runs (spin-polarised): 71 s (36 atoms, 80 k-points, 6 steps) and 2.0 min (72 atoms, 54 k-points, 5 steps) on 16 vCPUs (AMD EPYC).", "LDA single point with band energies, 2 runs (36 atoms, 180 k-points, spin-polarised): 1.8 min (bands at 108 k-points) and 3.1 min (bands at 4 k-points) on 16 vCPUs.", "Together these used 4.6 vCPU-hours."]}}